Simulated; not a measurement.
{"formula": "Mo2NCl8", "space_group": "P2/c", "property": "electric field gradients and quadrupole couplings", "method": {"name": "r²SCAN+U+rVV10 (U = 2.7 eV on Mo)", "program": "dft", "known_error": "In our tests on 74 crystals, none a known magnet or with a U, 83 quadrupole couplings lay typically 10% from the measured ones, but small ones can be far off, and in four salts with nearly degenerate d orbitals Fe's Mössbauer splittings were mostly 1.6 to 3 times too large."}, "notes": ["The gradients are for atoms at rest. Vzz is the tensor's principal value of largest size. A coupling is the size of eQVzz/h, for the isotope's tabulated quadrupole moment Q (Stone, IAEA, INDC(NDS)-0833, 2021). A site's number counts its element's sites in the structure's order.", "The gradients are those of the magnetic state, whose order, uneven filling of the orbitals or slight distortion can give a site a gradient or an asymmetry that the structure's symmetry forbids. Where it makes a site's atoms differ, the largest is given. An NQR line leaves out the hyperfine field of that order, which would split it.", "The remaining notes are on the crystal's structure and ground state.", "A real form can lie above another if it is made at high pressure or temperature. DFT can also misrank two forms, as r²SCAN puts rutile above anatase, and hcp Co above bcc.", "r²SCAN+U+rVV10 can choose the wrong magnetic order, or give one to a crystal that really has none.", "A U can give moments to a compound with one d electron that really has none, as it does the metal SrVO₃, and VO₂, whose ions really pair."], "caution": "Some of these results are doubtful; see the notes after them.", "structure": {"cell": {"a": 10.021, "b": 6.267, "c": 17.819, "beta": 101.96}, "sites": [["Mo", "4g", 0.0598, 0.0486, 0.161], ["Mo", "4g", 0.3916, 0.176, 0.6245], ["N", "4g", 0.2018, 0.0567, 0.6416], ["Cl", "2e", 0, 0.7651, 0.25], ["Cl", "2f", 0.5, 0.0128, 0.25], ["Cl", "4g", 0.053, 0.3657, 0.1002], ["Cl", "4g", 0.1001, 0.1183, 0.9293], ["Cl", "4g", 0.1663, 0.1974, 0.2826], ["Cl", "4g", 0.2841, 0.3232, 0.5118], ["Cl", "4g", 0.3431, 0.4388, 0.7009], ["Cl", "4g", 0.4008, 0.3047, 0.8869], ["Cl", "4g", 0.4112, 0.1555, 0.0771]], "relaxed_in": "r²SCAN+U+rVV10 (U = 2.7 eV on Mo)", "starting_structure": "a measured one from the Crystallography Open Database"}, "values": {"sites": {"Mo1": {"Vzz_1e21_V_per_m2": -9.33, "asymmetry": 0.73, "isotope": "95Mo", "quadrupole_coupling_size_MHz": 4.97, "highest_NQR_line_MHz": 1.37}, "Mo2": {"Vzz_1e21_V_per_m2": -10.3, "asymmetry": 0.61, "isotope": "95Mo", "quadrupole_coupling_size_MHz": 5.49, "highest_NQR_line_MHz": 1.55}, "N": {"Vzz_1e21_V_per_m2": -4.27, "asymmetry": 0.13, "isotope": "14N", "quadrupole_coupling_size_MHz": 2.11, "highest_NQR_line_MHz": 1.65}, "Cl1": {"Vzz_1e21_V_per_m2": -15.6, "asymmetry": 0.23, "Vzz_axis": "at 88° to its shortest bond (to Mo)", "isotope": "35Cl", "quadrupole_coupling_size_MHz": 30.9, "highest_NQR_line_MHz": 15.6}, "Cl2": {"Vzz_1e21_V_per_m2": 14.7, "asymmetry": 0.64, "Vzz_axis": "at 28° to its shortest bond (to Mo)", "isotope": "35Cl", "quadrupole_coupling_size_MHz": 29.1, "highest_NQR_line_MHz": 15.5}, "Cl3": {"Vzz_1e21_V_per_m2": 11.6, "asymmetry": 0.86, "Vzz_axis": "towards a neighbouring Mo", "isotope": "35Cl", "quadrupole_coupling_size_MHz": 22.9, "highest_NQR_line_MHz": 12.8}, "Cl4": {"Vzz_1e21_V_per_m2": 12.6, "asymmetry": 0.79, "Vzz_axis": "towards a neighbouring Mo", "isotope": "35Cl", "quadrupole_coupling_size_MHz": 24.9, "highest_NQR_line_MHz": 13.7}, "Cl5": {"Vzz_1e21_V_per_m2": 12.1, "asymmetry": 0.74, "Vzz_axis": "towards a neighbouring Mo", "isotope": "35Cl", "quadrupole_coupling_size_MHz": 23.9, "highest_NQR_line_MHz": 13.0}, "Cl6": {"Vzz_1e21_V_per_m2": 12.6, "asymmetry": 0.96, "Vzz_axis": "towards a neighbouring Mo", "isotope": "35Cl", "quadrupole_coupling_size_MHz": 24.9, "highest_NQR_line_MHz": 14.3}, "Cl7": {"Vzz_1e21_V_per_m2": 10.5, "asymmetry": 0.42, "Vzz_axis": "at 14° to its shortest bond (to Mo)", "isotope": "35Cl", "quadrupole_coupling_size_MHz": 20.7, "highest_NQR_line_MHz": 10.6}, "Cl8": {"Vzz_1e21_V_per_m2": -11.3, "asymmetry": 0.7, "Vzz_axis": "at 90° to its shortest bond (to Mo)", "isotope": "35Cl", "quadrupole_coupling_size_MHz": 22.3, "highest_NQR_line_MHz": 12.0}, "Cl9": {"Vzz_1e21_V_per_m2": 10.6, "asymmetry": 0.24, "Vzz_axis": "at 14° to its shortest bond (to Mo)", "isotope": "35Cl", "quadrupole_coupling_size_MHz": 20.9, "highest_NQR_line_MHz": 10.6}}}, "ground_state": {"method": "r²SCAN+U+rVV10", "program": "dft", "energy_above_hull_meV_per_atom": 199, "magnetic_order": "antiferromagnetic"}, "notes_on_the_results": {"notes": ["By Löwdin's projections, Cl1's p orbital along the axis of Vzz holds 1.93 electrons, and the two across it 1.71 each on average; Cl2's p orbital along the axis of Vzz holds 1.65 electrons, and the two across it 1.88 each on average; Cl6's p orbital along the axis of Vzz holds 1.61 electrons, and the two across it 1.82 each on average. These counts move charge from anions to cations, so they compare only between sites with like neighbours, and to about 0.03 electron. In our tests such counts followed large changes of a gradient, but not always those of about 10%.", "Where the asymmetry is near 1, Vzz's sign and axis say little.", "The remaining notes are on the crystal's structure and ground state.", "The crystal's relaxation began in space group Pc with 44 atoms in the primitive cell, and ended within 0.03 Å of the higher symmetry of space group P2/c.", "Another structure of this formula, one built by analogy with a form of W₂NCl₈, in space group P-1, lies 11 meV per atom below the crystal.", "The electrons with a U may settle in several states, and this is the lowest that a search found in this cell.", "The gap in r²SCAN+U+rVV10 may be too narrow, but a U on Mo or W can also open a gap in a crystal that is really a metal."]}, "run_times": {"this_property": ["r²SCAN+U+rVV10 single point with electric field gradients (88 atoms, 24 k-points, spin-polarised): 5.0 min on 32 vCPUs (AMD EPYC).", "r²SCAN+U+rVV10 single point (88 atoms, 24 k-points, spin-polarised): 6.1 min on 32 vCPUs (AMD EPYC).", "Together these used 5.9 vCPU-hours."]}}